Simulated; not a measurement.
{"material": "I4/mmm Mn₂Au(103) on P6₃/mmc C(0001)", "family": "joints between two conductors", "design": {"substrate": "C P6_3/mmc", "film": "Mn2Au", "fit": 1}, "method": "One abrupt interface between two stoichiometric slabs in vacuum, at 0 K, with the film strained to the substrate. Indices are on the axes of each space group's standard setting. Each crystal was relaxed beforehand in r²SCAN+rVV10 in VASP. The learned potential PET-MAD ranked its faces and endings, and with D3 chose the arrangement, and but for magnetic metals and some other magnets set the film's thinning and inner displacements and each slab's far face, which DFT holds as they are. r²SCAN+rVV10 in our DFT code (PAW, 480 eV, dipole correction) relaxed up to 6 Å on each side of the interface, and the same atoms of each slab alone, for up to three pairs of endings. The values are those of the pair with the highest work of separation less the cost of its two cuts, which is the potential's less what the bare slabs gain in DFT.", "check_against_measurements": {"summary": "The works were compared with published values for 30 pairs. The 6 pairs of solid elements, whose values rest on estimated surface energies, were 0.27 J/m² off (root mean square), but the 24 of a metal on a carbide, nitride or boride, mostly measured as liquid drops and then raised by 28% (the median by which the solid metals' calculated surface energies exceed their liquids' measured surface tensions), were 1.3 J/m² too high on average, and their differences hardly beat predicting none (1.15 against 1.26 J/m²). The work functions of 41 faces, nearly all of elements, were 0.31 eV off, and 0.11 eV too low on average. Works between other compounds, and the distance, are unchecked. About a fifth of the library was added after this comparison: most of its magnets, ordered alloys and semimetals, every crystal of over 24 atoms, and those with Pr, Nd or a noble gas.", "properties": {"work of separation": {"bar": "missed, with an error in a change of 1.18 J/m², against a bar of 0.45 and 1.44 for predicting no change", "least_change_taken_as_resolved": "1.45 J/m²"}, "contact potential": {"bar": "missed, with an error in a change of 0.41 eV, against a bar of 0.30 and 0.82 for predicting no change", "least_change_taken_as_resolved": "0.45 eV"}}}, "warnings": ["r²SCAN often makes a magnetic metal's moments too large, as it may Mn₂Au's.", "Nothing tests how far the two crystals would react in time, or whether this interface could be grown. Other faces, endings or oxygen contents can give very different values."], "caution": "Some of these results are doubtful; see the notes after them.", "substrate": {"formula": "C", "space_group": "P6_3/mmc", "lattice_lengths_A": [2.456, 2.456, 6.64], "face": "(0001)", "cells_in_the_ending": 1, "outer_planes_before_relaxing": "C₂, C₂ at 3.3 Å", "bare_work_function_eV": 4.31}, "film": {"formula": "Mn2Au", "space_group": "I4/mmm", "lattice_lengths_A": [3.306, 3.306, 8.453], "face": "(103)", "cells_in_the_ending": 1, "outer_planes_before_relaxing": "Mn₂Au, Mn₂Au at 2.2 Å", "on_the_relaxed_bare_face": "each element's outermost atom lies at a depth of 0.0 Å for Mn and 0.1 Å for Au", "space_group_note": "The group is that without the spins. The cell was relaxed in a magnetic order of lower symmetry.", "note": "The lattice lengths are the unstrained crystal's, and the bare levels the strained film's.", "bare_work_function_eV": 4.54}, "fit": "3 cells of Mn₂Au(103) on 12 of C(0001), with [3-1-1] along [5-4-10], in 62.7 Å² and 150 atoms; the film is strained by +1.7% and −4.7% in the plane and +1.6% along its normal", "values": {"work_of_separation_J_per_m2": 0.43, "shortest_distance_across_A": 3.32, "contact_potential_eV": 0.23}, "standard_errors": {"contact_potential_eV": 0.08}, "definitions": {"work_of_separation_J_per_m2": "The energy to part the interface into two relaxed slabs, with the film still strained.", "shortest_distance_across_A": "The shortest distance between an atom of the substrate and one of the film.", "contact_potential_eV": "The film's work function less the substrate's, on the bare faces that join.", "standard_errors": "Rough allowances for tied endings, a field in a slab, charge in r²SCAN's bands or a semimetal's gap on the k-mesh. They aren't statistical, and leave out the method's own error."}, "search": ["the learned potential PET-MAD, with D3's dispersion, relaxed 32 placings, and has a work of separation of 0.74 J/m² for this one", "C ends, before relaxing and in one cell of its face, in C₂, C₂ at 3.3 Å", "Mn₂Au ends, before relaxing and in one cell of its face, in Mn₂Au, Mn₂Au at 2.2 Å", "the potential has no spin, and was given V in place of Mn", "in the search, magnetic Mn₂Au kept its bulk's structure throughout"], "other_endings": [], "bonding": "shortest distance across 3.32 Å (Mn–C, the film's atom first); contacts within 1.17 times their covalent radii and 0.7 Å of both atoms' shortest: none", "magnetism": ["bulk Mn₂Au is antiferromagnetic, with 4.0 µB on Mn, which came lowest from 8 collinear starts in VASP's r²SCAN before it was relaxed, by 216 meV for each magnetic atom; longer and non-collinear orders weren't tried, and the real crystal's may differ", "in our DFT code's spheres, which differ from VASP's, its magnetic atoms nearest the interface have 4.0 to 4.1 µB on Mn, against 4.0 to 4.2 µB on Mn at the bare face; inside the slab they have 3.9 µB on Mn", "Mn₂Au's cells are counted as magnetic ones, and its slab's moments needn't cancel", "with spins started as in the bulk, the joined cell has −0.1 µB, and its parts −0.1"], "moments_of_the_structures_atoms_bohr_magnetons": [0.0, -0.0, -0.0, 0.0, 0.0, 0.0, 0.0, -0.0, 0.0, -0.0, -0.0, -0.0, -0.0, -0.0, 0.0, -0.0, 0.0, -0.0, -0.0, 0.0, -0.0, 0.0, -0.0, 0.0, 0.0, -0.0, -0.0, 0.0, 0.0, 0.0, 0.0, -0.0, 0.0, -0.0, -0.0, -0.0, -0.0, -0.0, -0.0, -0.0, 0.0, -0.0, -0.0, 0.0, -0.0, 0.0, -0.0, 0.0, 0.0, -0.0, -0.0, 0.0, 0.0, -0.0, 0.0, 0.0, 0.0, -0.0, -0.0, -0.0, -0.0, -0.0, -0.0, -0.0, 0.0, -0.0, -0.0, 0.0, -0.0, 0.0, -0.0, 0.0, 0.0, -0.0, -0.0, 0.0, -0.0, -0.0, -0.0, 0.0, 0.0, -0.0, -0.0, -0.0, 0.0, -0.0, 0.0, -0.01, 0.0, -0.0, -0.0, 0.0, -0.0, 0.0, -0.0, 0.0, 4.11, -0.02, -4.02, 3.89, -0.01, -3.86, 3.87, -0.0, -3.87, 3.84, 0.0, -3.85, 3.84, 0.0, -3.87, 4.01, 0.03, -4.14, 4.11, -0.01, -4.02, 3.89, -0.01, -3.86, 3.87, -0.0, -3.87, 3.84, 0.0, -3.85, 3.84, 0.0, -3.88, 4.02, 0.03, -4.13, 4.11, -0.02, -4.02, 3.89, -0.01, -3.86, 3.87, -0.0, -3.87, 3.85, 0.0, -3.84, 3.84, 0.0, -3.88, 4.01, 0.03, -4.13], "structure": {"cell_A": [[-1.228, 6.381, 0.0], [-9.824, 0.0, 0.0], [0.0, 0.0, 38.4]], "symbols": "C C C C C C C C C C C C C C C C C C C C C C C C C C C C C C C C C C C C C C C C C C C C C C C C C C C C C C C C C C C C C C C C C C C C C C C C C C C C C C C C C C C C C C C C C C C C C C C C Mn Au Mn Mn Au Mn Mn Au Mn Mn Au Mn Mn Au Mn Mn Au Mn Mn Au Mn Mn Au Mn Mn Au Mn Mn Au Mn Mn Au Mn Mn Au Mn Mn Au Mn Mn Au Mn Mn Au Mn Mn Au Mn Mn Au Mn Mn Au Mn", "substrate_atoms": 96, "positions_from_the_learned_potential_A": [[-8.62, 6.38, 7.38], [-7.39, 1.41, 7.38], [-8.6, 6.38, 10.89], [-6.15, 0.71, 10.89], [-7.36, 0.01, 14.36], [-7.36, 1.43, 14.37], [-8.58, 6.36, 17.79], [-6.13, 0.67, 17.9], [-8.62, 2.12, 7.38], [-8.62, 3.54, 7.38], [-8.6, 2.12, 10.89], [-7.37, 2.83, 10.89], [-8.58, 2.14, 14.37], [-8.58, 3.56, 14.36], [-8.6, 2.12, 17.92], [-7.38, 2.83, 17.92], [-9.84, 4.25, 7.38], [-9.84, 5.67, 7.38], [-9.83, 4.25, 10.89], [-8.6, 4.96, 10.89], [-9.81, 4.27, 14.35], [-9.81, 5.68, 14.36], [-9.82, 4.24, 17.59], [-8.59, 4.94, 17.61], [-6.16, 6.38, 7.38], [-4.93, 1.41, 7.38], [-6.15, 6.38, 10.89], [-3.69, 0.71, 10.89], [-4.9, 0.01, 14.37], [-4.9, 1.43, 14.38], [-6.13, 6.35, 17.75], [-3.67, 0.66, 17.89], [-6.16, 2.12, 7.38], [-6.16, 3.54, 7.38], [-6.15, 2.12, 10.89], [-4.92, 2.83, 10.89], [-6.13, 2.14, 14.37], [-6.13, 3.56, 14.37], [-6.14, 2.1, 18.21], [-4.89, 2.82, 17.97], [-7.39, 4.25, 7.38], [-7.39, 5.67, 7.38], [-7.37, 4.25, 10.89], [-6.15, 4.96, 10.89], [-7.36, 4.27, 14.36], [-7.35, 5.68, 14.36], [-7.36, 4.23, 17.66], [-6.13, 4.94, 17.63], [-3.7, 6.38, 7.38], [-2.48, 1.41, 7.38], [-3.69, 6.38, 10.89], [-1.23, 0.71, 10.89], [-2.44, 0.01, 14.37], [-2.44, 1.43, 14.37], [-3.68, 6.35, 17.82], [-1.21, 0.68, 17.95], [-3.7, 2.12, 7.38], [-3.7, 3.54, 7.38], [-3.69, 2.12, 10.89], [-2.46, 2.83, 10.89], [-3.67, 2.14, 14.37], [-3.67, 3.56, 14.37], [-3.67, 2.1, 18.06], [-2.43, 2.82, 17.84], [-4.93, 4.25, 7.38], [-4.93, 5.67, 7.38], [-4.92, 4.25, 10.89], [-3.69, 4.96, 10.89], [-4.9, 4.27, 14.37], [-4.9, 5.68, 14.37], [-4.9, 4.22, 17.7], [-3.68, 4.94, 17.67], [-1.25, 6.38, 7.38], [-9.84, 1.41, 7.38], [-1.23, 6.38, 10.89], [-8.6, 0.71, 10.89], [-9.81, 0.01, 14.36], [-9.81, 1.43, 14.37], [-11.04, 6.36, 17.78], [-8.59, 0.68, 17.91], [-1.25, 2.12, 7.38], [-1.25, 3.54, 7.38], [-1.23, 2.12, 10.89], [-9.83, 2.83, 10.89], [-1.22, 2.14, 14.37], [-1.22, 3.56, 14.36], [-1.22, 2.12, 17.85], [-9.83, 2.83, 17.76], [-2.48, 4.25, 7.38], [-2.48, 5.67, 7.38], [-2.46, 4.25, 10.89], [-1.23, 4.96, 10.89], [-2.44, 4.27, 14.36], [-2.44, 5.68, 14.36], [-2.44, 4.24, 17.66], [-1.22, 4.95, 17.6], [-6.36, 0.97, 31.02], [-6.09, 5.22, 31.0], [-4.59, 3.08, 30.99], [-6.2, 3.44, 28.84], [-4.7, 1.3, 28.82], [-7.7, 5.54, 28.81], [-6.04, 5.9, 26.66], [-4.54, 3.76, 26.64], [-6.32, 1.62, 26.63], [-4.66, 1.98, 24.48], [-7.66, 6.23, 24.47], [-6.16, 4.09, 24.45], [-4.5, 4.45, 22.3], [-6.27, 2.31, 22.29], [-4.77, 0.17, 22.27], [-6.39, 0.53, 20.12], [-6.11, 4.77, 20.11], [-4.61, 2.64, 20.09], [-3.08, 0.97, 31.02], [-2.81, 5.22, 31.0], [-1.31, 3.08, 30.99], [-2.93, 3.44, 28.84], [-1.43, 1.3, 28.82], [-4.43, 5.54, 28.81], [-2.77, 5.9, 26.66], [-1.27, 3.76, 26.64], [-3.04, 1.62, 26.63], [-1.38, 1.98, 24.48], [-4.38, 6.23, 24.47], [-2.88, 4.09, 24.45], [-1.22, 4.45, 22.3], [-3.0, 2.31, 22.29], [-1.5, 0.17, 22.27], [-3.11, 0.53, 20.12], [-2.84, 4.77, 20.11], [-1.34, 2.64, 20.09], [-9.63, 0.97, 31.02], [-9.36, 5.22, 31.0], [-7.86, 3.08, 30.99], [-9.47, 3.44, 28.84], [-7.97, 1.3, 28.82], [-1.15, 5.54, 28.81], [-9.32, 5.9, 26.66], [-7.82, 3.76, 26.64], [-9.59, 1.62, 26.63], [-7.93, 1.98, 24.48], [-10.93, 6.23, 24.47], [-9.43, 4.09, 24.45], [-7.77, 4.45, 22.3], [-9.55, 2.31, 22.29], [-8.05, 0.17, 22.27], [-9.66, 0.53, 20.12], [-9.39, 4.77, 20.11], [-7.89, 2.64, 20.09]], "relaxed_positions_A": [[-8.62, 6.38, 7.38], [-7.39, 1.41, 7.38], [-8.6, 6.38, 10.89], [-6.15, 0.71, 10.89], [-7.35, -0.05, 14.22], [-7.35, 1.37, 14.22], [-8.49, 6.44, 17.55], [-6.03, 0.77, 17.56], [-8.62, 2.12, 7.38], [-8.62, 3.54, 7.38], [-8.6, 2.12, 10.89], [-7.37, 2.83, 10.89], [-8.58, 2.07, 14.22], [-8.58, 3.49, 14.22], [-8.49, 2.19, 17.56], [-7.26, 2.9, 17.55], [-9.84, 4.25, 7.38], [-9.84, 5.67, 7.38], [-9.83, 4.25, 10.89], [-8.6, 4.96, 10.89], [-9.81, 4.2, 14.22], [-9.81, 5.62, 14.22], [-9.71, 4.32, 17.55], [-8.49, 5.03, 17.54], [-6.16, 6.38, 7.38], [-4.93, 1.41, 7.38], [-6.15, 6.38, 10.89], [-3.69, 0.71, 10.89], [-4.9, -0.05, 14.22], [-4.9, 1.37, 14.22], [-6.03, 6.44, 17.55], [-3.58, 0.77, 17.57], [-6.16, 2.12, 7.38], [-6.16, 3.54, 7.38], [-6.15, 2.12, 10.89], [-4.92, 2.83, 10.89], [-6.13, 2.07, 14.22], [-6.12, 3.49, 14.22], [-6.03, 2.19, 17.56], [-4.8, 2.9, 17.56], [-7.39, 4.25, 7.38], [-7.39, 5.67, 7.38], [-7.37, 4.25, 10.89], [-6.15, 4.96, 10.89], [-7.35, 4.2, 14.22], [-7.35, 5.62, 14.22], [-7.26, 4.32, 17.54], [-6.03, 5.03, 17.54], [-3.7, 6.38, 7.38], [-2.48, 1.41, 7.38], [-3.69, 6.38, 10.89], [-1.23, 0.71, 10.89], [-2.44, -0.05, 14.23], [-2.44, 1.37, 14.23], [-3.58, 6.45, 17.56], [-1.12, 0.77, 17.57], [-3.7, 2.12, 7.38], [-3.7, 3.54, 7.38], [-3.69, 2.12, 10.89], [-2.46, 2.83, 10.89], [-3.67, 2.07, 14.22], [-3.67, 3.49, 14.22], [-3.57, 2.19, 17.57], [-2.35, 2.9, 17.57], [-4.93, 4.25, 7.38], [-4.93, 5.67, 7.38], [-4.92, 4.25, 10.89], [-3.69, 4.96, 10.89], [-4.9, 4.2, 14.22], [-4.9, 5.62, 14.23], [-4.8, 4.32, 17.55], [-3.58, 5.03, 17.55], [-1.25, 6.38, 7.38], [-9.84, 1.41, 7.38], [-1.23, 6.38, 10.89], [-8.6, 0.71, 10.89], [-9.81, -0.05, 14.22], [-9.81, 1.37, 14.22], [-10.94, 6.44, 17.56], [-8.49, 0.77, 17.56], [-1.25, 2.12, 7.38], [-1.25, 3.54, 7.38], [-1.23, 2.12, 10.89], [-9.83, 2.83, 10.89], [-1.21, 2.07, 14.23], [-1.21, 3.49, 14.23], [-1.12, 2.19, 17.57], [-9.71, 2.9, 17.56], [-2.48, 4.25, 7.38], [-2.48, 5.67, 7.38], [-2.46, 4.25, 10.89], [-1.23, 4.96, 10.89], [-2.44, 4.2, 14.23], [-2.44, 5.62, 14.23], [-2.35, 4.32, 17.56], [-1.12, 5.03, 17.55], [-6.27, 0.88, 31.77], [-5.99, 5.12, 31.76], [-4.49, 2.98, 31.74], [-6.11, 3.34, 29.59], [-4.61, 1.2, 29.58], [-7.61, 5.44, 29.56], [-5.95, 5.8, 27.41], [-4.45, 3.67, 27.4], [-6.22, 1.53, 27.38], [-4.6, 1.91, 25.25], [-7.59, 6.14, 25.25], [-6.08, 3.99, 25.23], [-4.46, 4.39, 23.1], [-6.23, 2.23, 23.06], [-4.72, 0.1, 23.07], [-6.39, 0.39, 20.89], [-6.11, 4.68, 20.99], [-4.58, 2.55, 20.86], [-2.99, 0.88, 31.77], [-2.72, 5.12, 31.76], [-1.22, 2.98, 31.74], [-2.83, 3.34, 29.59], [-1.33, 1.2, 29.58], [-4.34, 5.44, 29.56], [-2.68, 5.8, 27.41], [-1.18, 3.67, 27.4], [-2.95, 1.53, 27.38], [-1.32, 1.91, 25.25], [-4.31, 6.14, 25.24], [-2.81, 3.99, 25.23], [-1.18, 4.38, 23.11], [-2.96, 2.23, 23.06], [-1.44, 0.11, 23.06], [-3.13, 0.38, 20.89], [-2.8, 4.69, 20.98], [-1.31, 2.53, 20.86], [-9.54, 0.88, 31.77], [-9.27, 5.12, 31.76], [-7.77, 2.98, 31.74], [-9.38, 3.34, 29.59], [-7.88, 1.2, 29.58], [-1.06, 5.44, 29.56], [-9.22, 5.8, 27.41], [-7.72, 3.67, 27.4], [-9.5, 1.53, 27.38], [-7.87, 1.91, 25.24], [-10.86, 6.14, 25.25], [-9.36, 3.99, 25.24], [-7.74, 4.38, 23.11], [-9.5, 2.23, 23.06], [-7.99, 0.1, 23.06], [-9.66, 0.39, 20.89], [-9.36, 4.68, 20.99], [-7.86, 2.53, 20.86]], "largest_force_eV_per_A": 0.058}, "notes_on_the_results": {"warnings": ["C has few states at its Fermi level, which its faces, strain or doping can therefore move, and it's calculated without spin–orbit coupling. On this k-mesh its slab shows a gap of 0.16 eV, within which that level is unsure, and the standard errors allow half of it."]}, "run_times": ["structure search with the learned potential PET-MAD and D3 (150 atoms): 673 s on 16 vCPUs (AMD EPYC).", "r²SCAN+rVV10 relaxation of a slab in our DFT code, 4 runs (54 to 150 atoms): 138 to 3,172 s each on 16 vCPUs (AMD EPYC).", "r²SCAN+rVV10 single point of a slab in our DFT code (150 atoms): 337 s on 60 vCPUs (AMD EPYC).", "r²SCAN+rVV10 single point of a slab in our DFT code, 2 runs (54 to 96 atoms): 73 to 158 s each on 16 vCPUs (AMD EPYC)."]}